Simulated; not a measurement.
{"series": "Dopants on 1.67% of the Ga sites of β-Ga₂O₃ (6.3×10²⁰ cm⁻³)", "what_changes": "the dopant", "about": "These values are gathered from the members' own records, and the series may have further members that aren't given here. A pair of members is compared in the methods that have both. The methods disagree on it if two put it in opposite orders, each by more than any stated margin, and it's otherwise too close to tell if one is within that margin. Signs are counted likewise. A percentage is null where the mean size is within the margin. Agreement between methods doesn't show that they're right.", "quantities": [{"quantity": "free electrons for each dopant, with holes negative", "methods_and_checks": ["Plane-wave PAW calculations in VASP 6.6.1 (our patched build) of ordered supercells with the undoped lattice, on r²SCAN's structures (with rVV10 in a layered host), with no spin–orbit coupling. Our own script unfolds their bands onto the host's."], "agreement": {"margin": 0.15, "all methods": {"on_each_pair's_order": {"agree": 206, "disagree": 0, "too_close_to_tell": 172}}, "TASK against r²SCAN": {"on_each_pair's_order": {"agree": 207, "disagree": 0, "too_close_to_tell": 171}, "mean_difference": -0.0393, "mean_absolute_difference_as_percent_of_the_mean_size": 10.9}, "LAK against r²SCAN": {"on_each_pair's_order": {"agree": 207, "disagree": 0, "too_close_to_tell": 171}, "mean_difference": -0.00929, "mean_absolute_difference_as_percent_of_the_mean_size": 5.0}}}, {"quantity": "the gap between the cell's own filled and empty bands, at the undoped lattice, in eV", "methods_and_checks": ["Plane-wave PAW calculations in VASP 6.6.1 (our patched build) of ordered supercells with the undoped lattice, on r²SCAN's structures (with rVV10 in a layered host), with no spin–orbit coupling. Our own script unfolds their bands onto the host's. It's over the k-points that were run, and counts the dopant's own bands. It's negative where they overlap, and isn't given where the carriers are clearly free or a band is partly filled. "], "agreement": {"margin": 0.01, "all methods": {"on_each_pair's_order": {"agree": 112, "disagree": 4, "too_close_to_tell": 4}}, "r²SCAN against TASK": {"on_each_pair's_order": {"agree": 112, "disagree": 3, "too_close_to_tell": 5}, "mean_difference": -0.818, "mean_absolute_difference_as_percent_of_the_mean_size": 29.6}, "LAK against TASK": {"on_each_pair's_order": {"agree": 113, "disagree": 2, "too_close_to_tell": 5}, "mean_difference": -0.549, "mean_absolute_difference_as_percent_of_the_mean_size": 22.0}}}, {"quantity": "the change in the gap between the host's band edges, at the undoped lattice, in eV", "methods_and_checks": ["Plane-wave PAW calculations in VASP 6.6.1 (our patched build) of ordered supercells with the undoped lattice, on r²SCAN's structures (with rVV10 in a layered host), with no spin–orbit coupling. Our own script unfolds their bands onto the host's. None of these functionals has the carriers' dynamical screening, which narrows a real doped crystal's gap, and only the hybrid has part of their exchange. The gap's narrowing by carriers missed our check: for Si in β-Ga₂O₃ and Zn in GaAs, HSE06 gave only about 12% of that inferred from measurements, and the meta-GGAs about 5%. For 11 isovalent dopants in tetrahedral hosts and In₂O₃, HSE06's change of gap, with the lattice free, always had the measured sign, and a median error of 0.02 eV, or 18% (15 to 34% in the meta-GGAs). It missed our check on the differences between one host's dopants. The array's shape matters. For 147 dopants in two shapes of cell, scaled to one concentration, r²SCAN's change of gap differed by a median of 0.012 eV (28% of it), and for one in ten by over 0.04 eV, or more than its own size. The edges are the host's own, at a point 0.70 Å⁻¹ from Γ and at Γ, and each is the mean of any states that the dopant splits, at one k-point of the cell. Its own states, a split-off one or another valley may lie further into the gap."], "agreement": {"margin": 0.01, "all methods": {"on_each_pair's_order": {"agree": 250, "disagree": 2, "too_close_to_tell": 73}}, "LAK against r²SCAN": {"on_each_pair's_order": {"agree": 257, "disagree": 1, "too_close_to_tell": 67}, "mean_difference": -0.00162, "mean_absolute_difference_as_percent_of_the_mean_size": 7.1}, "TASK against r²SCAN": {"on_each_pair's_order": {"agree": 239, "disagree": 0, "too_close_to_tell": 61}, "mean_difference": -0.0128, "mean_absolute_difference_as_percent_of_the_mean_size": 22.1}}}, {"quantity": "the change in the gap once the lattice is free, in eV", "methods_and_checks": ["Plane-wave PAW calculations in VASP 6.6.1 (our patched build) of ordered supercells with the undoped lattice, on r²SCAN's structures (with rVV10 in a layered host), with no spin–orbit coupling. Our own script unfolds their bands onto the host's. None of these functionals has the carriers' dynamical screening, which narrows a real doped crystal's gap, and only the hybrid has part of their exchange. The gap's narrowing by carriers missed our check: for Si in β-Ga₂O₃ and Zn in GaAs, HSE06 gave only about 12% of that inferred from measurements, and the meta-GGAs about 5%. For 11 isovalent dopants in tetrahedral hosts and In₂O₃, HSE06's change of gap, with the lattice free, always had the measured sign, and a median error of 0.02 eV, or 18% (15 to 34% in the meta-GGAs). It missed our check on the differences between one host's dopants. The array's shape matters. For 147 dopants in two shapes of cell, scaled to one concentration, r²SCAN's change of gap differed by a median of 0.012 eV (28% of it), and for one in ten by over 0.04 eV, or more than its own size. The edges are the host's own, at a point 0.70 Å⁻¹ from Γ and at Γ, and each is the mean of any states that the dopant splits, at one k-point of the cell. Its own states, a split-off one or another valley may lie further into the gap. To that is added the undoped host's change of gap, in r²SCAN, under the strain that would free the doped cell."], "agreement": {"margin": 0.01, "all methods": {"on_each_pair's_order": {"agree": 272, "disagree": 1, "too_close_to_tell": 52}}, "LAK against r²SCAN": {"on_each_pair's_order": {"agree": 279, "disagree": 0, "too_close_to_tell": 46}, "mean_difference": -0.00154, "mean_absolute_difference_as_percent_of_the_mean_size": 9.2}, "TASK against r²SCAN": {"on_each_pair's_order": {"agree": 258, "disagree": 0, "too_close_to_tell": 42}, "mean_difference": -0.0128, "mean_absolute_difference_as_percent_of_the_mean_size": 28.7}}}, {"quantity": "the lattice's mean linear strain over the dopants' density, in Å³"}, {"quantity": "the scattering potential for electrons, in eV Å³", "methods_and_checks": ["Plane-wave PAW calculations in VASP 6.6.1 (our patched build) of ordered supercells with the undoped lattice, on r²SCAN's structures (with rVV10 in a layered host), with no spin–orbit coupling. Our own script unfolds their bands onto the host's. The array folds host states near the conduction edge onto each other, and the dopant's self-consistent potential mixes them. The scattering potential is the root-mean-square matrix element between those that first become nearly level, about 0.92 eV from the edge and 0.56 Å⁻¹ apart, times the cell's volume. Where a second band is nearly level at the same wavevector, the mean includes the element with it too, which may be zero by symmetry. In the Born approximation the rate of scattering between them goes as its square. It isn't a mobility, and says nothing of scattering between other states. It's left out where the dopant mixes them strongly with further levels. It hasn't been checked against measurements."], "agreement": {"margin": 10.0, "all methods": {"on_each_pair's_order": {"agree": 185, "disagree": 7, "too_close_to_tell": 108}}, "r²SCAN against LAK": {"on_each_pair's_order": {"agree": 202, "disagree": 0, "too_close_to_tell": 98}, "mean_difference": -0.88, "mean_absolute_difference_as_percent_of_the_mean_size": 4.5}, "TASK against LAK": {"on_each_pair's_order": {"agree": 168, "disagree": 7, "too_close_to_tell": 101}, "mean_difference": 6.04, "mean_absolute_difference_as_percent_of_the_mean_size": 20.0}}}, {"quantity": "the Fermi level's depth into the conduction band, in eV", "methods_and_checks": ["Plane-wave PAW calculations in VASP 6.6.1 (our patched build) of ordered supercells with the undoped lattice, on r²SCAN's structures (with rVV10 in a layered host), with no spin–orbit coupling. Our own script unfolds their bands onto the host's. The rise of the absorption edge, or of the Fermi level over the valence edge, missed our check: for 10 donors in oxides and GaN, HSE06's was always above the measured one, by a median of 0.24 eV, or 82%, and the meta-GGAs' by 0.23 to 0.29 eV. It had the right order in 39 of the 41 pairs of one lab's samples that differ by over 0.05 eV. Between two shapes of cell, for 120 donors and acceptors in r²SCAN, the dopant's effect on the Fermi level differed by a median of 0.006 eV (2% of its depth), and for one in ten by over 0.04 eV (9%). Its effect on the mass differed by under 4% of the mass for nine in ten."], "agreement": {"margin": 0.03, "all methods": {"on_each_pair's_order": {"agree": 49, "disagree": 0, "too_close_to_tell": 17}}, "LAK against r²SCAN": {"on_each_pair's_order": {"agree": 50, "disagree": 0, "too_close_to_tell": 16}, "mean_difference": -0.0401, "mean_absolute_difference_as_percent_of_the_mean_size": 6.8}, "TASK against r²SCAN": {"on_each_pair's_order": {"agree": 29, "disagree": 0, "too_close_to_tell": 16}, "mean_difference": -0.105, "mean_absolute_difference_as_percent_of_the_mean_size": 13.3}}}, {"quantity": "the electrons' optical mass, in free electron masses", "methods_and_checks": ["Plane-wave PAW calculations in VASP 6.6.1 (our patched build) of ordered supercells with the undoped lattice, on r²SCAN's structures (with rVV10 in a layered host), with no spin–orbit coupling. Our own script unfolds their bands onto the host's. The masses missed our check against measured plasma energies: for 10 pairs of host and dopant, HSE06's median error was 32%, and the meta-GGAs' 19 to 34%. In HSE06, Mo in In₂O₃ got no mass, and counts as a miss. P in Ge was within 1%, Sn in In₂O₃ about 10% too light, C in GaAs 45% too heavy, and Nb in SrTiO₃ 65% too light. Two labs' masses for Al in ZnO themselves differ by a factor of 1.8. Between two shapes of cell, for 120 donors and acceptors in r²SCAN, the dopant's effect on the Fermi level differed by a median of 0.006 eV (2% of its depth), and for one in ten by over 0.04 eV (9%). Its effect on the mass differed by under 4% of the mass for nine in ten."], "agreement": {"margin": 0.04, "all methods": {"on_each_pair's_order": {"agree": 6, "disagree": 0, "too_close_to_tell": 15}}, "r²SCAN against LAK": {"on_each_pair's_order": {"agree": 6, "disagree": 0, "too_close_to_tell": 15}, "mean_difference": -0.00243, "mean_absolute_difference_as_percent_of_the_mean_size": 0.6}, "TASK against LAK": {"on_each_pair's_order": {"agree": 6, "disagree": 0, "too_close_to_tell": 15}, "mean_difference": 0.0136, "mean_absolute_difference_as_percent_of_the_mean_size": 3.3}}}, {"quantity": "the electrons' optical mass over that of the undoped host's rigid bands with as many, less one, in %", "methods_and_checks": ["Plane-wave PAW calculations in VASP 6.6.1 (our patched build) of ordered supercells with the undoped lattice, on r²SCAN's structures (with rVV10 in a layered host), with no spin–orbit coupling. Our own script unfolds their bands onto the host's. Between two shapes of cell, for 120 donors and acceptors in r²SCAN, the dopant's effect on the Fermi level differed by a median of 0.006 eV (2% of its depth), and for one in ten by over 0.04 eV (9%). Its effect on the mass differed by under 4% of the mass for nine in ten."], "agreement": {"margin": 8.0, "all methods": {"on_each_pair's_order": {"agree": 0, "disagree": 0, "too_close_to_tell": 21}}, "r²SCAN against LAK": {"on_each_pair's_order": {"agree": 0, "disagree": 0, "too_close_to_tell": 21}, "mean_difference": 0.0, "mean_absolute_difference_as_percent_of_the_mean_size": null}, "TASK against LAK": {"on_each_pair's_order": {"agree": 0, "disagree": 0, "too_close_to_tell": 21}, "mean_difference": 0.0, "mean_absolute_difference_as_percent_of_the_mean_size": null}}}, {"quantity": "the rise of the vertical absorption edge with electrons, at the undoped lattice, in eV", "methods_and_checks": ["Plane-wave PAW calculations in VASP 6.6.1 (our patched build) of ordered supercells with the undoped lattice, on r²SCAN's structures (with rVV10 in a layered host), with no spin–orbit coupling. Our own script unfolds their bands onto the host's. None of these functionals has the carriers' dynamical screening, which narrows a real doped crystal's gap, and only the hybrid has part of their exchange. The rise of the absorption edge, or of the Fermi level over the valence edge, missed our check: for 10 donors in oxides and GaN, HSE06's was always above the measured one, by a median of 0.24 eV, or 82%, and the meta-GGAs' by 0.23 to 0.29 eV. It had the right order in 39 of the 41 pairs of one lab's samples that differ by over 0.05 eV."], "agreement": {"margin": 0.03, "all methods": {"on_each_pair's_order": {"agree": 58, "disagree": 1, "too_close_to_tell": 7}}, "LAK against r²SCAN": {"on_each_pair's_order": {"agree": 59, "disagree": 1, "too_close_to_tell": 6}, "mean_difference": -0.041, "mean_absolute_difference_as_percent_of_the_mean_size": 6.3}, "TASK against r²SCAN": {"on_each_pair's_order": {"agree": 37, "disagree": 1, "too_close_to_tell": 7}, "mean_difference": -0.119, "mean_absolute_difference_as_percent_of_the_mean_size": 14.7}}}]}